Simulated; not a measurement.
{"formula": "Sc3Te", "space_group": "Cmcm", "property": "surface energy and work function", "of": {"face": "(0 1 0)", "termination": "Te, with 2 Sc at 1.14 Å beneath it as cut"}, "method": {"name": "r²SCAN on a slab", "program": "dft", "known_error": "In our r²SCAN tests on four faces of Fe and Ni, work functions were 0.25 to 1.0 eV too low, and Fe's mean surface energy matched measurement; other magnets' are untested."}, "notes": ["The slab was started in the crystal's magnetic order, and no other was tried at the face.", "The surface stress is rough: in our test on one face of a metal, it went from 0.8 to 1.9 N/m with the mesh and the thickness.", "The cut breaks 23.7 Sc–Te (2.96 to 3.03 Å) and 11.9 Sc–Sc (3.29 Å) bonds per nm², for the two new faces together.", "The slab is bare and stoichiometric. A learned potential (PET-OMat) chose its cut and starting positions, from which r²SCAN relaxed it. A reconstruction may have been missed, and no other thickness was tried.", "The values leave out spin–orbit coupling."], "caution": "The crystal's structure or ground state is in some doubt; see the notes after the results.", "values": {"surface_energy_J_per_m2": 0.91, "work_function_eV": 3.74, "tensile_surface_stress_averaged_over_directions_N_per_m": 1.1, "outer_atoms_move_out_from_slab_middle_A": {"Te": -0.01}}, "structure": {"cell": {"a": 3.765, "b": 11.273, "c": 8.951}, "sites": [["Sc", "4c", 0, 0.055, 0.25], ["Sc", "8f", 0, 0.3661, 0.0369], ["Te", "4c", 0, 0.7651, 0.25]], "relaxed_in": "r²SCAN", "starting_structure": "a calculated one from the Alexandria database", "slab": {"atoms": 16, "thickness_A": 11.3, "surface_cell": {"a": 3.76, "b": 8.95, "gamma": 90.0}}}, "ground_state": {"method": "r²SCAN", "program": "dft", "energy_above_hull_meV_per_atom": 20, "magnetic_order": "ferromagnetic", "kind_of_order_is_decided_in_this_method": false}, "notes_on_the_results": {"notes": ["The remaining notes are on the crystal's structure and ground state.", "The magnetic order is undecided, since the lowest states are too close to rank with confidence. DFT often gives a metal weak moments that the real one lacks, so this one's may not be real."]}, "run_times": {"this_property": ["The learned potential PET-OMat, first guess at the structure, which DFT may not use (8 atoms): 9 s on 4 vCPUs (AMD EPYC).", "The learned potential PET-OMat, screening and relaxations of candidate slabs, 3 runs (at most 96 atoms): from 30 s (1 face) to 2.8 min (13 faces) on 16 vCPUs (AMD EPYC), summing to 4.0 min.", "r²SCAN relaxation in a fixed cell, 4 runs (spin-polarised, cell with vacuum, 5 steps): from 63 s (16 atoms, 50 k-points) to 5.9 min (24 atoms, 40 k-points) on 16 vCPUs (AMD EPYC), summing to 12 min.", "r²SCAN single point, 7 runs (spin-polarised): from 49 s (8 atoms, 1,260 k-points) to 4.6 min (24 atoms, 90 k-points, cell with vacuum) on 16 vCPUs (AMD EPYC), summing to 15 min.", "Together these used 8.4 vCPU-hours.", "These runs were for 4 cuts of its faces together."]}}